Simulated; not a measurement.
{"formula": "La2ScInO6", "space_group": "P2_1/c", "property": "Seebeck coefficient against doping and temperature", "of": {"carriers": "electrons"}, "method": {"name": "Boltzmann equation at a constant relaxation time, on HSE06's bands with spin–orbit coupling, as our own script fitted them to its levels and r²SCAN's", "program": "The DFT code and BoltzTraP2 26.3.1", "known_error": "In our only tests with gaps over 1 eV in r²SCAN, on three oxides and TiCoSb, whose gaps reach 2.2 eV, it fell short of all 14 measured coefficients, typically by a third. Our checks add no k-points between the lines that a note describes, so a value can occasionally be off by several times what they show, above all where many bands cross near an edge, as in a supercell."}, "notes": ["Each mass is that of one parabolic band with as many electrons and the same conductivity or Seebeck coefficient.", "The values without an axis are for grains of all orientations side by side. In so low a symmetry the axes are the conductivity's principal ones, which are found anew at each doping and temperature.", "While one sign of carrier conducts, the coefficient depends on how the relaxation time changes with energy, and not on its length. The second set of values has scattering in proportion to the density of states, which in doped crystals missed measurements by more, nearly always falling short, and sometimes had the wrong sign.", "Doping only moves the Fermi level in the static crystal's bands, which is crude at 10²¹ per cm³. Phonon drag and polarons are left out, and whether the crystal can be so doped or so heated isn't calculated.", "The remaining notes are on the crystal's structure and ground state.", "The gap in r²SCAN is typically 20 to 30% too narrow, by our tests."], "values": {"net_doping_per_cm3": [1e+18, 1e+19, 1e+20, 1e+21], "seebeck_coefficient_microvolt_per_K": {"300 K": [-439, -252, -122, -45], "600 K": [-581, -386, -211, -87], "900 K": [-668, -471, -282, -127]}, "seebeck_coefficient_with_scattering_by_density_of_states_microvolt_per_K": {"300 K": [-358, -165, -36, 26], "600 K": [-469, -274, -105, 7], "900 K": [-555, -358, -171, -24]}, "seebeck_coefficient_by_axis_microvolt_per_K": {"best conducting": {"300 K": [-441, -254, -124, -47], "600 K": [-586, -391, -216, -90], "900 K": [-672, -475, -286, -129]}, "second": {"300 K": [-438, -251, -124, -46], "600 K": [-583, -388, -213, -88], "900 K": [-670, -473, -283, -128]}, "third": {"300 K": [-437, -249, -116, -39], "600 K": [-572, -377, -201, -81], "900 K": [-660, -462, -274, -123]}}, "conductivity_over_relaxation_time_1e18_per_ohm_m_s": {"300 K": [0.052, 0.51, 4.2, 28], "600 K": [0.039, 0.39, 3.5, 22], "900 K": [0.027, 0.27, 2.5, 17]}, "conductivity_over_relaxation_time_by_axis_1e18_per_ohm_m_s": {"best conducting": {"300 K": [0.062, 0.61, 5.1, 36], "600 K": [0.048, 0.48, 4.4, 29], "900 K": [0.034, 0.33, 3.2, 22]}, "second": {"300 K": [0.049, 0.48, 3.9, 27], "600 K": [0.037, 0.37, 3.4, 22], "900 K": [0.026, 0.25, 2.4, 16]}, "third": {"300 K": [0.044, 0.43, 3.5, 20], "600 K": [0.032, 0.32, 2.8, 16], "900 K": [0.021, 0.21, 1.9, 12]}}, "fermi_level_above_the_conduction_band_bottom_eV": {"300 K": [-0.06, 0.0, 0.1, 0.29], "600 K": [-0.2, -0.08, 0.05, 0.25], "900 K": [-0.39, -0.21, -0.03, 0.19]}, "conductivity_mass_in_electron_masses": {"300 K": [0.55, 0.56, 0.68, 1.0], "600 K": [0.72, 0.73, 0.8, 1.3], "900 K": [1.1, 1.1, 1.1, 1.7]}, "seebeck_mass_in_electron_masses": {"300 K": [0.66, 0.69, 0.99, 1.5], "600 K": [0.99, 1.0, 1.1, 1.5], "900 K": [1.3, 1.3, 1.4, 1.6]}, "highest_power_factor_over_relaxation_time_1e10_W_per_m_K2_s": {"300 K": 6.7, "600 K": 19, "900 K": 29}, "doping_at_that_power_factor_per_cm3": {"300 K": 2e+20, "600 K": 4e+20, "900 K": 6e+20}, "seebeck_coefficient_at_that_power_factor_microvolt_per_K": {"300 K": -89, "600 K": -129, "900 K": -161}, "with_a_coefficient_of_at_least_100_microvolt_per_K": {"highest_power_factor_over_relaxation_time_1e10_W_per_m_K2_s": {"300 K": 6.7}, "doping_at_that_power_factor_per_cm3": {"300 K": 2e+20}, "seebeck_coefficient_at_that_power_factor_microvolt_per_K": {"300 K": -100}}, "gap_of_these_bands_eV": 5.94}, "structure": {"cell": {"a": 5.706, "b": 5.872, "c": 9.969, "beta": 124.92}, "sites": [["La", "4e", 0.2638, 0.0488, 0.7507], ["Sc", "2a", 0, 0, 0], ["In", "2d", 0.5, 0, 0.5], ["O", "4e", 0.1403, 0.0385, 0.2457], ["O", "4e", 0.2536, 0.7056, 0.0574], ["O", "4e", 0.3504, 0.1971, 0.0545]], "relaxed_in": "r²SCAN", "starting_structure": "a calculated one from the Alexandria database"}, "ground_state": {"method": "r²SCAN", "program": "dft", "energy_above_hull_meV_per_atom": 0, "magnetic_order": "none"}, "notes_on_the_results": {"notes": ["The bands are r²SCAN's, corrected by a fit to HSE06's own levels at 50 k-points. Near the edges the fit misses a point that is left out of it by about 18 meV, on average.", "The bands have a gap of 5.94 eV, against a gap of 4.81 eV in r²SCAN with spin–orbit coupling. HSE06 places f bands only roughly, so these results would be unreliable if the narrow f bands of La lay near a band edge, which this calculation doesn't tell.", "Within 0.3 eV of their bottom, the conduction bands have minima at Γ (one valley), at the zone-boundary point k = (0.5, 0, −1) (one valley, 0.07 eV higher), at Γ (one valley, 0.22 eV higher), at the zone-boundary point k = (0.5, 0.5, −0.5) (one valley, 0.26 eV higher) and further off at other points. Here k is in the reciprocal axes of the conventional cell. Valleys with a barrier of under 15 meV between them count as one. Where two bands cross, the interpolation can make the crossing look like a valley.", "The sums count the calculated bands' states within 1.2 eV of the band edges, with BoltzTraP2's limit on the Fermi function's argument (fd._FD_XMAX) set to 60. For the second set, our script finds the mean squared velocity at each energy in bins of 0.005 meV, on up to eight randomly shifted k-meshes.", "BoltzTraP2 interpolated the bands from 569 k-points that symmetry leaves distinct, and misses further points near the edges by about 1 meV. The crystal's lattice planes lie up to 8.2 Å apart, so each k-point near a band edge was put on a line of 12 across the zone, at right angles to those planes. As a check, the sums were repeated with lines of half as many, and with a Fourier series that is smoother from one line to the next, each time with other random shifts. That changes the given tables of Seebeck coefficients and conductivities by 3% or less, with a coefficient's size taken as at least 86 μV/K and at most 500.", "The highest power factor is sought among the dopings of 10¹⁷ to 10²¹ per cm³ that give the coefficient the carriers' own sign, and leave the Fermi level within 0.5 eV of the gap. At 300 K its coefficient is under 100 μV/K in size, so the carriers' own conduction of heat would leave a poor thermoelectric."]}, "run_times": {"this_property": ["r²SCAN+SOC single point with band energies, 6 runs (20 atoms, 36 k-points): from 12 s (bands at 8 k-points) to 30 s (bands at 47 k-points) on 16 vCPUs, summing to 2.0 min.", "Gaussian-process model of a hybrid's correction to the bands, 4 runs: 1 to 4 s each on 4 vCPUs (Intel Xeon), summing to 10 s.", "HSE06+SOC single point with band energies, 4 runs (20 atoms, 18 k-points, light settings): from 72 s to 1.7 min (both of those: bands at 12 k-points) on 32 vCPUs, summing to 6.0 min.", "r²SCAN+SOC single point with band energies, 6 runs (20 atoms, 36 k-points): from 43 s to 72 s (both of those: bands at 74 k-points) on 16 vCPUs (Intel Xeon), summing to 5.7 min.", "BoltzTraP2, band interpolation and Boltzmann transport, 3 runs (20 atoms, 23 bands): from 50 s to 60 s (both of those: 569 irreducible k-points) on 4 vCPUs (AMD EPYC), summing to 2.8 min.", "BoltzTraP2, band interpolation and search for valleys (20 atoms, 23 bands, 130 irreducible k-points): 5 s on 4 vCPUs (AMD EPYC).", "Together these used 5.4 vCPU-hours."]}}